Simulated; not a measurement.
{"formula": "MnF2", "space_group": "P4_2/mnm", "property": "sound speeds, the Debye temperature, and rough estimates of the thermal conductivity", "method": {"name": "Christoffel's equation for sound, starting from the crystal as relaxed in vdW-DF2", "program": "VASP 6.6.1", "run_in": "vdW-DF2", "by_quantity": ["Debye temperature, longitudinal speed of sound, transverse speed of sound: vdW-DF2, from the elastic constants"], "in_general": "The elastic constants, from strained cells in the ground state's own method, give the speeds and the Debye temperature. Cahill's model gives the conductivity of a glass, and Slack's formula a rough one for the crystal, with no scattering calculated and the anharmonicity guessed from Poisson's ratio. In our test on 51 measured crystals, with r²SCAN's elastic constants, Slack's was typically off by a factor of 2.6, either way. The ground state's own program gives the stresses. Our own scripts fit the elastic constants to them, and apply the published formulas."}, "structure": {"cell": {"a": 4.971, "c": 3.368}, "sites": [["Mn", "2a", 0, 0, 0], ["F", "4f", 0.3029, 0.3029, 0]], "relaxed_in": "vdW-DF2", "starting_structure": "a measured one from the Crystallography Open Database"}, "values": {"longitudinal_sound_speed_of_a_polycrystal_in_km/s": 5.66, "shear_sound_speed_of_a_polycrystal_in_km/s": 2.64, "Debye_mean_of_the_sound_speeds_in_km/s": 2.89, "highest_sound_speed_in_any_direction_in_km/s": 6.33, "lowest_sound_speed_in_any_direction_in_km/s": 1.53, "acoustic_impedance_of_a_polycrystal_in_MRayl": 21.0, "Debye_temperature_from_the_elastic_constants_in_K": 358, "least_lattice_thermal_conductivity_at_300_K_by_Cahill's_model_in_W/(m_K)": 0.92, "lattice_thermal_conductivity_at_300_K_by_Slack's_formula_in_W/(m_K)": 2.1}, "notes_on_the_results": {"notes": ["Sound, from the elastic constants by VASP's vdW-DF2: in a polycrystal 5.66 km/s lengthwise and 2.64 in shear, from a bulk modulus of 84.2 GPa, a shear modulus of 25.8 GPa and a density of 3.71 g/cm³. Its acoustic impedance is 21.0 MRayl.", "The three waves' speeds in km/s are 5.08, 4.07 and 2.62 along a; 6.31, 2.62 and 2.62 along c. Over all directions they range from 1.53 to 6.33.", "Debye temperature: 358 K, from a mean speed of 2.89 km/s, which is over the single crystal's directions and weights the slowest waves most.", "Cahill's model gives 0.92 W/(m K) at 300 K for the conductivity that its lattice would have as a glass, which is roughly the least that it could have.", "Slack's formula gives 2.1 W/(m K) at 300 K, for 6 atoms in the primitive cell and a Grüneisen parameter of 2.23, which is only guessed from Poisson's ratio, 0.36. No scattering of phonons was calculated."]}, "run_times": {"this_calculation": ["The learned potential PET-OMat, finite-difference Hessian to precondition DFT's relaxation, 5 runs (6 atoms): 9 to 10 s each on 4 vCPUs (AMD EPYC), summing to 46 s.", "VASP, vdW-DF2 relaxation in a fixed cell for the elastic constants, 5 runs (6 atoms, 192 k-points, spin-polarised): from 66 s (2 steps) to 3.0 min (3 steps) on 16 vCPUs, summing to 11 min.", "Together these used 2.9 vCPU-hours."]}}